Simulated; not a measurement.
{"formula": "MgFeAl6Si2O12(BO3)2", "space_group": "Pmc2_1", "property": "orbital make-up of the electronic states", "method": {"name": "r²SCAN+U (U = 2.5 eV on Fe), with Löwdin's projections of the states", "program": "our DFT code", "known_error": "In our tests on eleven compounds of Cr to Ni, VASP's U, which acts on other orbitals than our DFT code's, gave the d states 1 to 9 points more of the valence edge, in one made the lowest empty state another band's, and moved the d states' centre up by up to 0.4 eV and the anion's p down by up to 0.6 in the five where those were compared, while another choice of orbitals often changes a share by 10 to 60% of itself."}, "notes": ["Our DFT code projects the states on free atoms' orbitals, made orthogonal by Löwdin's method, and our own script averages over energy, so counts and shares are approximate.", "A shell's centre is the mean energy of the middle 80% of its filled states, over all its element's atoms, and its marks are the means around their 10% and 90% points. Its count includes its share of the bonds, so a formally empty shell has one too.", "What a shell has below the lowest energy that is counted, as in the 2s bands of N, O and F, is left out, so its count can be short.", "Energies are from the valence-band top, and states are counted down to −12 eV. A shell may have gaps between its marks, so its centre is a mean and needn't be a level. Weight in a distant band can pull a mark far out, and the centre too.", "The U lowers the filled states of the shell that it acts on and raises the empty ones, so these figures depend on its size.", "The shares of the highest filled and the lowest empty state are means over any states that are degenerate with them. Those within 0.3 eV can differ, since a flatter band nearby can outweigh that state.", "The rest of the states lies in shells that aren't named, such as most elements' outer s, or in no orbital, as between the atoms. At the lowest empty state it is so large that the named shells are a poor description. Most metals' empty p shells aren't projected on, so their neighbours' counts and shares take in part of that weight.", "The remaining notes are on the crystal's structure and ground state.", "In our tests on oxides, the gap in r²SCAN with a U missed measured ones by 0.5 eV on average, and was about as often too wide as too narrow.", "r²SCAN+U can choose the wrong magnetic order, or give one to a crystal that really has none."], "caution": "The crystal's structure or ground state is in some doubt; see the notes after the results.", "structure": {"cell": {"a": 5.756, "b": 10.359, "c": 11.04}, "sites": [["Mg", "2a", 0, 0.1565, -0.0002], ["Fe", "2b", 0.5, 0.3495, 0.4372], ["Al", "2a", 0, 0.0243, 0.7718], ["Al", "2b", 0.5, 0.4771, 0.6683], ["Al", "4c", 0.2497, 0.248, 0.2184], ["Al", "4c", 0.2495, 0.251, 0.72], ["Si", "2a", 0, 0.1828, 0.4562], ["Si", "2b", 0.5, 0.3132, 0.9832], ["B", "2a", 0, 0.5005, 0.7209], ["B", "2b", 0.5, 0.0025, 0.7185], ["O", "2a", 0, 0.0244, 0.4311], ["O", "2a", 0, 0.1298, 0.1964], ["O", "2a", 0, 0.2039, 0.8192], ["O", "2a", 0, 0.2254, 0.5986], ["O", "2a", 0, 0.3697, 0.2158], ["O", "2b", 0.5, 0.1272, 0.2213], ["O", "2b", 0.5, 0.2756, 0.8402], ["O", "2b", 0.5, 0.2981, 0.6226], ["O", "2b", 0.5, 0.3661, 0.2376], ["O", "2b", 0.5, 0.4714, 0.0099], ["O", "4c", 0.2048, 0.4321, 0.7222], ["O", "4c", 0.2278, 0.2393, 0.3883], ["O", "4c", 0.2717, 0.255, 0.0482], ["O", "4c", 0.2949, 0.0705, 0.7183]], "relaxed_in": "r²SCAN+U (U = 2.5 eV on Fe)", "starting_structure": "a calculated one from the Materials Project"}, "values": {"filled_shells": {"Fe 3d": {"electrons_per_atom": 6.2, "centre_eV": -3.17, "lower_mark_eV": -6.2, "upper_mark_eV": -0.2}, "Al 3p": {"electrons_per_atom": 0.7, "centre_eV": -6.08, "lower_mark_eV": -8.8, "upper_mark_eV": -3.8}, "Si 3p": {"electrons_per_atom": 0.9, "centre_eV": -6.25, "lower_mark_eV": -7.7, "upper_mark_eV": -3.9}, "B 2p": {"electrons_per_atom": 1.1, "centre_eV": -6.98, "lower_mark_eV": -8.8, "upper_mark_eV": -4.5}, "O 2p": {"electrons_per_atom": 5.2, "centre_eV": -4.9, "lower_mark_eV": -8.3, "upper_mark_eV": -2.8}}, "shares_within_0.3_eV_of_the_valence_band_top_percent": {"Fe 3d": 92, "O 2p": 6, "the rest": 1}, "shares_within_0.3_eV_of_the_conduction_band_bottom_percent": {"Fe 3d": 79, "O 2p": 4, "Al 3p": 2, "the rest": 14}, "shares_of_the_highest_filled_state_percent": {"Fe 3d": 92, "O 2p": 6, "the rest": 1}, "shares_of_the_lowest_empty_state_percent": {"Fe 3d": 27, "O 2p": 2, "Si 3p": 1, "Al 3p": 1, "the rest": 69}}, "ground_state": {"method": "r²SCAN+U", "program": "our DFT code", "energy_above_hull_meV_per_atom": 0, "magnetic_order": "antiferromagnetic"}, "notes_on_the_results": {"notes": ["The remaining notes are on the crystal's structure and ground state.", "The electrons with a U may settle in several states, and this is the lowest that a search found in this cell."]}, "run_times": {"this_property": ["Our DFT code, r²SCAN+U single point with density of states (120 atoms, 3×3×3 k-mesh, 150-point k-mesh for the density of states, spin-polarised): 18 min on 16 vCPUs (AMD EPYC)."]}}